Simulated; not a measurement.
{"formula": "Tl2PdICl3", "space_group": "Amm2", "property": "Bader charges", "method": {"name": "r²SCAN+rVV10, with Bader's analysis of the density", "program": "our DFT code", "known_error": "In our tests on over 100 crystals, our DFT code's and VASP's mean charges of an element differed by 0.01 e in the median, and by about 0.3 e at most, in perchlorates, where our DFT code's match a calculation with all the electrons."}, "notes": ["A Bader charge is not an oxidation state: in a salt it's usually smaller, and in an alloy it also counts how the atoms share the space.", "Our own script averages the atoms' charges, and gives any maximum of the density on a bond between two like atoms of a non-metal or metalloid to those atoms.", "The values leave out spin–orbit coupling.", "The remaining notes are on the crystal's structure and ground state.", "With spin–orbit coupling a gap in r²SCAN+rVV10 is usually too narrow, so it needn't be nearer the real one than the gap without."], "caution": "The crystal's structure or ground state is in some doubt; see the notes after the results.", "values": {"mean_charges_e": {"Tl": 0.73, "Pd": 0.52, "I": -0.29, "Cl": -0.56}, "mean_basin_volumes_Å3": {"Tl": 30.5, "Pd": 22.1, "I": 43.3, "Cl": 28.6}}, "structure": {"cell": {"a": 4.234, "b": 10.806, "c": 9.629}, "sites": [["Tl", "4d", 0, 0.2302, 0], ["Pd", "2b", 0.5, 0, 0.2542], ["I", "2b", 0.5, 0, 0.5237], ["Cl", "2b", 0.5, 0, 0.0085], ["Cl", "4e", 0.5, 0.2139, 0.2528]], "relaxed_in": "r²SCAN+rVV10", "starting_structure": "a calculated one, made by putting other elements into a structure from the Materials Project or the Crystallography Open Database and relaxing it with the learned potential PET-OMat"}, "ground_state": {"method": "r²SCAN+rVV10", "program": "our DFT code", "energy_above_hull_meV_per_atom": 37, "magnetic_order": "none"}, "notes_on_the_results": {"notes": ["The basins leave out 4% of the cell, where the density is under 0.001 electrons per bohr³.", "The remaining notes are on the crystal's structure and ground state.", "In our tests on compounds of Rh, Ir, Pd, Pt or Au with oxygen or a halogen, so narrow a gap in r²SCAN+rVV10 was typically 45 to 65% narrower than HSE06's, which may itself be too wide."]}, "run_times": {"this_property": ["Our DFT code, r²SCAN+rVV10 single point with Bader charges (7 atoms, 168 k-points): 45 s on 4 vCPUs (Intel Xeon)."]}}